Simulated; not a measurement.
{"formula": "YAuSnSeS2", "space_group": "Cmcm", "property": "effective masses", "method": {"name": "r²SCAN+rVV10 without spin–orbit coupling or phonons, as the bare bands' conductivity masses, averaged over each edge's carriers at 300 K", "program": "The DFT code and BoltzTraP2 26.3.1", "known_error": "In our tests against HSE06 with spin–orbit coupling, r²SCAN's mean masses were 8% off for the electrons of 12 semiconductors and 13% off for the holes of nine, which were mostly too light."}, "notes": ["A carrier's mass is the harmonic mean over directions.", "The distance to the next band is the least at one k-point, among the states within 0.1 eV of the edge.", "Spin–orbit coupling on its heavy atoms can change the masses markedly.", "Coordinates of k are in the reciprocal axes of the conventional cell."], "caution": "The crystal's structure or ground state is in some doubt; see the notes after the results.", "values": {"electron_mass_mₑ": 0.36, "electron_masses_by_direction_mₑ": {"along b": 0.21, "along a": 0.33, "along c": 1.9}, "electron_density_of_states_mass_mₑ": 1.7, "effective_density_of_conduction_states_at_300_K_per_cm3": 5.5e+19, "conduction_bottom_at": "zone-boundary point k = (0.5, 0.5, 0)", "distance_to_the_next_conduction_band_eV": 0.0, "hole_mass_mₑ": 0.33, "hole_masses_by_direction_mₑ": {"along b": 0.22, "along a": 0.25, "along c": 1.5}, "hole_density_of_states_mass_mₑ": 0.43, "effective_density_of_valence_states_at_300_K_per_cm3": 7.1e+18, "valence_top_at": "Γ", "distance_to_the_next_valence_band_eV": 0.43}, "structure": {"cell": {"a": 4.072, "b": 14.024, "c": 10.43}, "sites": [["Y", "4a", 0, 0, 0], ["Au", "4c", 0, 0.3531, 0.25], ["Sn", "4c", 0, 0.7028, 0.25], ["Se", "4c", 0, 0.0676, 0.25], ["S", "8f", 0, 0.3684, 0.0257]], "relaxed_in": "r²SCAN+rVV10", "starting_structure": "a calculated one from the Open Quantum Materials Database"}, "ground_state": {"method": "r²SCAN+rVV10", "program": "dft", "energy_above_hull_meV_per_atom": 112, "magnetic_order": "none"}, "notes_on_the_results": {"notes": ["The remaining notes are on the crystal's structure and ground state.", "At its size, the gap in r²SCAN+rVV10 is typically 20 to 40% too narrow, by our tests, and can be under half the real one."]}, "run_times": {"this_property": ["r²SCAN+rVV10 single point with band energies, 6 runs (12 atoms, 96 k-points): from 8 s (bands at 42 k-points) to 23 s (bands at 320 k-points) on 16 vCPUs (AMD EPYC), summing to 98 s.", "BoltzTraP2, band interpolation and Boltzmann transport (12 atoms, 4 bands, 720 irreducible k-points): 16 s on 4 vCPUs (AMD EPYC).", "Together these used 27 vCPU-minutes."]}}